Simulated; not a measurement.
{"formula": "Ba2P3", "space_group": "P2_1/c", "property": "electric field gradients and quadrupole couplings", "method": {"name": "r²SCAN+rVV10", "program": "dft", "known_error": "In our tests on 74 crystals, 83 quadrupole couplings of various elements lay typically 10% from the measured ones, and within 25% four times in five, though small ones can be far off."}, "notes": ["The gradients are for atoms at rest. Vzz is the tensor's principal value of largest size. A coupling is the size of eQVzz/h, for the isotope's tabulated quadrupole moment Q (Stone, IAEA, INDC(NDS)-0833, 2021). A site's number counts its element's sites in the structure's order."], "caution": "Some of these results are doubtful; see the notes after them.", "values": {"sites": {"Ba1": {"Vzz_1e21_V_per_m2": -6.96, "asymmetry": 0.82, "Vzz_axis": "at 52° to its shortest bond (to P)", "isotope": "137Ba", "quadrupole_coupling_size_MHz": 39.7, "highest_NQR_line_MHz": 22.0}, "Ba2": {"Vzz_1e21_V_per_m2": 6.25, "asymmetry": 0.8, "Vzz_axis": "at 63° to its shortest bond (to P)", "isotope": "137Ba", "quadrupole_coupling_size_MHz": 35.7, "highest_NQR_line_MHz": 19.6}, "Ba3": {"Vzz_1e21_V_per_m2": 8.07, "asymmetry": 0.79, "Vzz_axis": "at 48° to its shortest bond (to P)", "isotope": "137Ba", "quadrupole_coupling_size_MHz": 46.1, "highest_NQR_line_MHz": 25.3}, "Ba4": {"Vzz_1e21_V_per_m2": -5.43, "asymmetry": 0.5, "Vzz_axis": "at 51° to its shortest bond (to P)", "isotope": "137Ba", "quadrupole_coupling_size_MHz": 31.0, "highest_NQR_line_MHz": 16.1}, "P1": {"Vzz_1e21_V_per_m2": -10.7, "asymmetry": 0.7}, "P2": {"Vzz_1e21_V_per_m2": -10.9, "asymmetry": 0.81}, "P3": {"Vzz_1e21_V_per_m2": 10.7, "asymmetry": 0.14}, "P4": {"Vzz_1e21_V_per_m2": 10.9, "asymmetry": 0.1}, "P5": {"Vzz_1e21_V_per_m2": -10.8, "asymmetry": 0.77}, "P6": {"Vzz_1e21_V_per_m2": -10.6, "asymmetry": 0.71}}}, "structure": {"cell": {"a": 6.425, "b": 12.134, "c": 14.439, "beta": 90.89}, "sites": [["Ba", "4e", 0.0598, 0.0196, 0.2654], ["Ba", "4e", 0.2439, 0.6239, 0.5185], ["Ba", "4e", 0.2553, 0.1258, 0.487], ["Ba", "4e", 0.4373, 0.7295, 0.2736], ["P", "4e", 0.0405, 0.2425, 0.6615], ["P", "4e", 0.1237, 0.2027, 0.8088], ["P", "4e", 0.2285, 0.1373, 0.0794], ["P", "4e", 0.2639, 0.6087, 0.0891], ["P", "4e", 0.3715, 0.0561, 0.8169], ["P", "4e", 0.4568, 0.0094, 0.6727]], "relaxed_in": "r²SCAN+rVV10", "starting_structure": "a guess, made by putting other elements into another crystal's structure, and relaxing or resizing it with learned potentials"}, "ground_state": {"method": "r²SCAN+rVV10", "program": "dft", "energy_above_hull_meV_per_atom": 34, "magnetic_order": "none"}, "notes_on_the_results": {"notes": ["Where the asymmetry is near 1, Vzz's sign and axis say little.", "The remaining notes are on the crystal's structure and ground state.", "At its size, the gap in r²SCAN+rVV10 is typically 20 to 40% too narrow, by our tests, and can be under half the real one."]}, "run_times": {"this_property": ["r²SCAN+rVV10 single point with electric field gradients (40 atoms, 40 k-points): 35 s on 16 vCPUs (AMD EPYC)."]}}